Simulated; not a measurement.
{"material": "amorphous Si₆₄Na₂₇P₉ oxide", "nominal_atomic_percent": {"Na": 10.23, "O": 62.12, "P": 3.41, "Si": 24.24}, "how_its_cells_were_made": "The learned potential PET-MAD-S 1.6 cooled 6 melts of about 100 atoms (starting temperature 4000 to 4500 K) at 87 to 99 K/ps, with its pressure corrected to DFT's, to 45% of their starting temperature, and then to 300 K in a few ps. VASP, in r²SCAN+rVV10 without spin, then relaxed each glass's atoms and volume at 0 K. Springs kept the hot anions from pairing. So fast a quench leaves more disorder than a real glass has, and the composition may really crystallise or unmix.", "cell": "Number 2 of 6. One cell's values scatter about the glass's.", "atoms_in_the_cell": {"Na": 11, "O": 63, "P": 3, "Si": 25}, "structure": {"method": "A learned potential's quench, last relaxed in r²SCAN+rVV10 by our DFT code.", "cubic_cell_side_angstrom": 11.323, "positions_angstrom": {"Na": [[10.02, 6.96, 4.91], [9.9, 1.81, 1.1], [5.26, 6.75, 10.64], [0.75, 10.31, 3.0], [2.67, 4.08, 5.06], [9.12, 4.78, 3.06], [9.39, 0.78, 4.42], [4.18, 8.97, 2.51], [7.07, 6.7, 6.01], [10.38, 7.1, 0.88], [5.35, 3.91, 6.26]], "O": [[5.15, 6.03, 6.99], [1.81, 6.27, 4.56], [8.22, 8.18, 4.8], [1.52, 0.37, 9.41], [3.57, 10.15, 8.14], [2.31, 5.95, 2.06], [0.14, 5.49, 8.62], [1.0, 3.77, 6.82], [7.46, 2.98, 6.52], [5.39, 1.68, 7.28], [2.57, 5.64, 7.48], [10.22, 9.33, 6.97], [7.88, 0.66, 7.76], [2.37, 8.83, 3.78], [9.19, 4.35, 7.88], [3.14, 5.4, 11.1], [9.97, 10.92, 2.52], [11.22, 10.61, 5.09], [1.19, 7.01, 0.1], [7.36, 10.85, 4.85], [8.45, 5.78, 1.11], [8.7, 5.04, 5.34], [9.59, 11.1, 9.61], [2.41, 0.19, 0.58], [1.21, 10.16, 7.23], [8.12, 9.32, 8.33], [11.0, 6.33, 2.92], [7.94, 0.5, 1.21], [1.01, 1.8, 2.09], [0.21, 10.36, 11.27], [7.09, 10.93, 10.07], [6.13, 1.63, 2.75], [10.12, 2.75, 3.13], [7.61, 9.53, 2.52], [9.4, 6.96, 7.8], [6.98, 2.74, 9.09], [9.06, 3.55, 11.28], [4.73, 0.4, 4.5], [9.24, 5.79, 10.11], [5.43, 10.62, 6.76], [4.79, 0.53, 9.38], [4.53, 3.11, 4.41], [2.08, 3.79, 9.28], [3.02, 0.97, 7.24], [4.66, 3.7, 10.0], [3.57, 1.53, 2.48], [3.25, 7.77, 6.15], [9.97, 2.71, 6.04], [6.95, 4.83, 10.65], [5.71, 9.22, 4.38], [5.41, 0.02, 0.65], [0.85, 2.1, 4.78], [9.12, 9.52, 0.42], [10.35, 8.62, 9.58], [3.66, 7.57, 0.75], [0.42, 1.26, 7.29], [5.01, 9.34, 10.22], [6.33, 2.44, 0.3], [0.68, 8.25, 5.75], [2.73, 2.81, 0.3], [3.79, 7.55, 8.77], [2.4, 9.36, 10.29], [1.15, 4.12, 3.33]], "P": [[0.19, 9.66, 6.18], [8.47, 4.91, 11.22], [2.5, 6.61, 0.65]], "Si": [[1.44, 4.69, 8.09], [6.91, 1.97, 7.67], [8.84, 3.85, 6.35], [0.35, 2.71, 3.31], [7.39, 9.31, 4.13], [5.52, 10.87, 10.42], [3.78, 6.75, 7.31], [3.66, 9.07, 9.31], [0.23, 2.45, 6.24], [1.11, 5.75, 3.15], [6.21, 3.37, 10.34], [2.45, 1.62, 1.36], [6.46, 1.14, 1.26], [2.15, 7.84, 4.96], [10.16, 9.91, 10.57], [1.68, 10.73, 10.69], [8.71, 10.44, 1.74], [9.52, 8.52, 8.18], [9.85, 5.6, 8.61], [8.14, 10.87, 8.88], [3.13, 3.89, 10.51], [4.73, 1.78, 3.61], [1.64, 0.34, 7.8], [4.45, 0.27, 7.73], [5.73, 10.68, 5.19]]}}, "density": {"method": "The volume that VASP's r²SCAN+rVV10 gave after the learned potential's quench.", "known_error": "It was 4% from the measured density (root mean square) in 45 oxide glasses and dense films.", "g_per_cm3": 2.35}, "thermal_conductivity": {"method": "Calculated by the harmonic theory of Allen and Feldman, in r²SCAN+rVV10 without spin, by our plane-wave PAW DFT code. That relaxed the cell's atoms again at its volume, to 0.003 eV/Å, and found its force constants by perturbation theory, at 500 eV and Γ. They were interpolated to 4×4×4 wavevectors, with the long-ranged forces of the Born charges. A mode's diffusivity sums its couplings to the others by the heat flux, and we gave that sum's delta function a Gaussian's standard deviation of 1.3 meV, which is four spacings of the lower half of the modes. The modes have Bose–Einstein statistics, and the structure is frozen at every temperature. Anharmonicity, the long free paths of sound waves, any electrons' heat and a film's interfaces are left out.", "known_error": "It usually reads low, and it failed its check on films. For about 55 bulk oxide glasses at room temperature, it gave a median 0.8 of the measured value, and 0.65 to 1.1 for eight in ten. About a quarter of those were measured as diffusivities, which we multiplied by our own heat capacities. For 19 oxide and nitride films the median was 0.8 too, but that range was 0.5 to 1.6, and it predicted the changes between one laboratory's films no better than assuming none. In–Zn and In–Ga–Zn oxides read 0.45 to 0.75, and no oxide of Hf or Zr could be checked. Other temperatures are nearly unchecked, and the cold values can be much lower still, as Si₃N₄'s was at 100 K.", "at_300_k_w_per_m_k": 0.826, "along_x_y_and_z_at_300_k_w_per_m_k": [0.869, 0.77, 0.84], "by_temperature_w_per_m_k": {"100 K": 0.445, "150 K": 0.598, "200 K": 0.7, "250 K": 0.772, "300 K": 0.826, "400 K": 0.901, "500 K": 0.948, "600 K": 0.979}}, "dielectric_response": {"method": "Perturbation theory in r²SCAN+rVV10 by our DFT code, on a shifted 2×2×2 mesh, with the ions' part from the harmonic modes at Γ. One soft mode can dominate that part in a cell.", "known_error": "These weren't themselves checked against measurements. In 356 oxide cells both constants were a median 2% above those of a method in VASP, whose static constant erred by about 25% against measured oxides. That one was 1.6 to 1.8 times too high for five of nine films with much La or Zr, and only 0.4 to 0.6 of the four highest measured constants, those of Nb₂O₅, SrTa₂O₆, LaLuO₃ and a bismuth borate.", "electronic_dielectric_constant": 2.2, "static_dielectric_constant": 4.99, "mean_born_charges_e": {"Na": 1.08, "O": -1.59, "P": 3.3, "Si": 3.12}}, "run_times": ["r²SCAN+rVV10 relaxation, perturbation theory with a field and Allen–Feldman sums in our DFT code (102 atoms): 455 s on 16 vCPUs (AMD EPYC)."]}